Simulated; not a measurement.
{"formula": "MnCu5Sn2", "space_group": "P4/mmm", "property": "Bader charges", "method": {"name": "r²SCAN, with Bader's analysis of the density", "program": "our DFT code", "known_error": "In our tests on over 100 crystals, our DFT code's and VASP's mean charges of an element differed by 0.01 e in the median, and by about 0.3 e at most, in perchlorates, where our DFT code's match a calculation with all the electrons."}, "notes": ["Sites are numbered by element in the order of the structure's list, and are given only where an element's atoms differ by 0.05 e or more.", "A Bader charge is not an oxidation state: in a salt it's usually smaller, and in an alloy it also counts how the atoms share the space.", "Our own script averages the atoms' charges, and gives any maximum of the density on a bond between two like atoms of a non-metal or metalloid to those atoms.", "Electrons between the atoms, as in an electride, count as an atom's unless the density has a maximum there.", "The values leave out spin–orbit coupling.", "The remaining notes are on the crystal's structure and ground state.", "r²SCAN puts grey tin, the reference for Sn, about 0.1 eV per atom too far below white tin, the metal (against the real difference in Mehl et al., arXiv:2010.07168). So a metal's formation energy can be about 0.1 eV too high for each Sn atom, as our fit to measured intermetallics also finds, with a wide scatter. That changes its energy above the hull only where elemental Sn is a competing phase.", "r²SCAN can give a metal moments that are too large, or that the real one lacks, and can choose the wrong order."], "caution": "The crystal's structure or ground state is in some doubt; see the notes after the results.", "values": {"mean_charges_e": {"Mn": 0.61, "Cu": -0.14, "Sn": 0.06}, "charges_of_unlike_sites_e": {"Cu1": -0.02, "Cu2": -0.18, "Sn1": 0.16, "Sn2": -0.05}, "mean_basin_volumes_Å3": {"Mn": 12.3, "Cu": 13.2, "Sn": 18.7}}, "structure": {"cell": {"a": 4.03, "c": 7.129}, "sites": [["Mn", "1a", 0, 0, 0], ["Cu", "1d", 0.5, 0.5, 0.5], ["Cu", "4i", 0, 0.5, 0.2563], ["Sn", "1b", 0, 0, 0.5], ["Sn", "1c", 0.5, 0.5, 0]], "relaxed_in": "r²SCAN", "starting_structure": "a calculated one from the Open Quantum Materials Database"}, "ground_state": {"method": "r²SCAN", "program": "our DFT code", "energy_above_hull_meV_per_atom": 82, "magnetic_order": "ferromagnetic"}, "notes_on_the_results": {"notes": ["The remaining notes are on the crystal's structure and ground state.", "The crystal's relaxation moved far from the starting structure."]}, "run_times": {"this_property": ["Our DFT code, r²SCAN single point with Bader charges (8 atoms, 720 k-points, spin-polarised): 64 s on 4 vCPUs (AMD EPYC)."]}}